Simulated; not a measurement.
{"formula": "KRhCdH6", "space_group": "P312", "property": "refractive index and optical absorption", "method": {"name": "r²SCAN by independent particles, moved to HSE06's gap, without excitons, local fields, phonons or spin–orbit coupling", "program": "dft", "known_error": "In our tests on 54 crystals with direct gaps over 1.2 eV, it missed the refractive index measured below the gap by 3% on average, while Abbe numbers were about a quarter too high, and absorption near the edge was often only half the measured."}, "notes": ["If this gap lies between the filled and the empty d levels of Rh, excitations within that shell can absorb light far below it.", "The onsets share the error of HSE06's gap. In our tests on 13 compounds of Ru, Rh or Os without moments, to which it gave under 2.3 eV, HSE06's gap was always wider than the measured one, by 0.35 eV on average.", "Coordinates of k are in the reciprocal axes of the conventional cell.", "The remaining notes are on the crystal's structure and ground state.", "The gap in r²SCAN is typically 20 to 30% too narrow, by our tests."], "caution": "Some of these results are doubtful; see the notes after them.", "values": {"refractive_index_at_long_wavelengths": 1.91, "electronic_permittivity": 3.66, "refractive_index_at_589_nm": 1.97, "refractive_index_at_589_nm_by_polarisation": {"across c": 2.03, "along c": 1.83}, "birefringence_at_long_wavelengths": 0.169, "birefringence_at_589_nm": 0.197, "abbe_number": 24, "onset_of_direct_absorption_at_1_per_μm_eV": 4.36, "onset_above_band_gap_eV": 1.11, "onset_of_direct_absorption_at_10_per_μm_eV": 5.03, "direct_absorption_at_589_nm_per_μm": 0, "efficiency_of_an_ideal_solar_cell_0.5_μm_thick_by_direct_absorption_percent": 0.0}, "structure": {"cell": {"a": 4.881, "c": 5.711}, "sites": [["K", "1a", 0, 0, 0], ["Rh", "1d", "1/3", "2/3", 0.5], ["Cd", "1f", "2/3", "1/3", 0.5], ["H", "6l", 0.0697, 0.3983, 0.3211]], "relaxed_in": "r²SCAN", "starting_structure": "a calculated one from the Alexandria database"}, "ground_state": {"method": "r²SCAN", "program": "dft", "energy_above_hull_meV_per_atom": 0, "magnetic_order": "none"}, "notes_on_the_results": {"notes": ["Every transition is moved up by 1.17 eV, which makes the least direct gap 4.33 eV, as in HSE06. The band gap in HSE06 is 3.26 eV, and without phonons nothing is absorbed between the two.", "The transition across r²SCAN's least direct gap, at a point near k = (0.33, 0.33, 0.42), is weak: its Kane energy 2|p|²/m is 0.27 eV, as a mean over polarisations (0.41 across c and 0.00 along c). The first transition at that point whose mean Kane energy is 1 eV or more lies 0.70 eV higher.", "Some polarisation reaches 1 per μm at 4.34 eV, and at 4.74 eV all of them do, a spread of 0.40 eV. By axis, it is first reached at 4.34 eV across c and 4.74 eV along c.", "Up to 11 eV, the mean ε₂, smoothed by 0.1 eV, has peaks of 5.8 at 6.4 eV, 6.4 at 7.0 eV and 4.2 at 9.2 eV.", "Spin–orbit coupling, which is left out, narrows the band gap by 0.06 eV, and may move the onsets by as much."]}, "run_times": {"this_property": ["HSE06 single point with band energies (9 atoms, 81 k-points, bands at 4 k-points): 8 s on 16 vCPUs (AMD EPYC).", "r²SCAN single point with independent-particle optics (9 atoms, 180 k-points, 58 bands, k·p interpolation between the k-points): 37 s on 4 vCPUs (Intel Xeon).", "r²SCAN single point with independent-particle optics (9 atoms, 180 k-points, 1 k-point for the optics, 20 empty bands): 14 s on 4 vCPUs (Intel Xeon).", "Together these used 5.5 vCPU-minutes."]}}